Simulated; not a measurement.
{"formula": "LiBeN2H5F4", "space_group": "Pna2_1", "property": "point defect", "of": {"defect": "F vacancy", "site": ["F", "4a", -0.0025, 0.8587, 0.4821]}, "method": {"name": "HSE06 supercell at one k-point, with the atoms held where r²SCAN left them after a search in PBEsol, and corrected for its size", "program": "VASP 6.6.1, with our DFT code for the band gap and the permittivities, and pydefect 0.10.1 for the correction", "known_error": "Seven anion vacancies' levels were 0.5 eV from measured ones on average."}, "notes": ["Only the nearest neighbours are listed, so longer bonds may be left out.", "The remaining notes are on the crystal's structure and ground state.", "The gap in r²SCAN is typically 20 to 30% too narrow, by our tests."], "caution": "Some of these results are doubtful; see the notes after them.", "structure": {"cell": {"a": 9.789, "b": 8.807, "c": 5.046}, "sites": [["Li", "4a", 0.1817, 0.0635, 0], ["Be", "4a", 0.158, 0.8712, 0.4995], ["N", "4a", 0.0222, 0.5868, 0.9861], ["N", "4a", 0.0562, 0.275, 0.4916], ["H", "4a", 0.0099, 0.5397, 0.8009], ["H", "4a", 0.0265, 0.1986, 0.349], ["H", "4a", 0.0463, 0.2265, 0.6766], ["H", "4a", 0.122, 0.6174, 0.0039], ["H", "4a", 0.1575, 0.3009, 0.4593], ["F", "4a", -0.0025, 0.8587, 0.4821], ["F", "4a", 0.195, 0.8868, 0.8003], ["F", "4a", 0.2029, 0.015, 0.3496], ["F", "4a", 0.2215, 0.7274, 0.3803]], "relaxed_in": "r²SCAN", "starting_structure": "a measured one from the Crystallography Open Database"}, "values": {"host_band_gap_eV": 7.53, "stable_charges": null, "transition_levels": [{"charges": "+1/-1", "above_valence_band_eV": null, "below_conduction_band_eV": null}]}, "ground_state": {"method": "r²SCAN", "program": "our DFT code", "energy_above_hull_meV_per_atom": 107, "magnetic_order": "none"}, "notes_on_the_results": {"notes": ["Charges from +3 to −1 were calculated, in a supercell of 104 atoms whose images lie 10.1 Å apart. There, at one mean-value k-point, away from Γ, VASP relaxed 17 defect structures with PBEsol, and then, with r²SCAN, the best at each charge that the defect held. A relaxation stops, often at its first step in the second functional, once it is predicted to gain under 4 meV more in the first or 8 meV in the second, and that gain is counted. One that runs out of steps may have up to 50 meV left. The size correction (after Kumagai and Oba) uses a static permittivity of 4.6 to 6.0 by axis. Of three sites it is on the one that is lowest at a charge of +1, by 0.13 and 0.24 eV in PBEsol. Its other charges were started only there, and on another site its levels may differ. Of the four sites that F has, only three were calculated.", "VASP then ran HSE06 on three of the defect's structures and on the perfect cell, with the atoms held. Those are the states that were stable in r²SCAN or might become so, and the hybrid hasn't tested any other charge. The valence-band top is the perfect cell's highest level, moved by r²SCAN's step from its k-point to the true top, and the gap of 7.5 eV is HSE06's by our DFT code.", "The study in r²SCAN has these doubts. At a charge of −1, but for the move of the conduction-band bottom to HSE06's, electrons are bound hardly more deeply than in the perfect crystal, if at all, and may lie on the host. So that charge isn't counted. Whether a charge more negative than +1 is stable isn't known, since that turns on an energy that this method can't give. The hybrid ran only on its structures, so a level beside a charge of −1 isn't settled here either.", "As the Fermi level rises through the gap, the defect's charge seems to go from +1 to −1. (+1/−1) isn't settled, and came out 4.32 eV above the valence-band top and 3.21 eV below the conduction-band bottom. It takes more than one electron at once (negative U), and there the charge 0 lies 0.93 eV higher.", "Counting from the valence-band top, the study from r²SCAN's energies, in the same gap, has (+1/−1) at 4.22 eV. Not all of that study's levels are settled.", "At a charge of +1, its nearest Be (at first 1.58 Å away) moves about 0.4 Å outwards, its nearest H (at first 1.77 Å away) moves about 0.35 Å outwards, and its nearest Li (at first 1.89 Å away) moves about 0.75 Å outwards. At a charge of −1, one H atom nearby moves 2.1 Å, into the empty site, and then has 1 H at 1.44 Å and 1 Be at 1.45 Å.", "HSE06 often makes so wide a gap too narrow, by a few tenths of an eV or, in the widest, by over 2 eV, so levels may lie further from one edge or both than is given, and one just inside the true gap may be missed."]}, "run_times": {"this_property": ["Our DFT code, r²SCAN single point (52 atoms, 24 k-points): 36 s on 4 vCPUs (Intel Xeon).", "Our DFT code, r²SCAN single point (52 atoms, 90 k-points): 9 s on 16 vCPUs (AMD EPYC).", "Our DFT code, HSE06 single point with band energies (52 atoms, 18 k-points, bands at 1 k-point): 1.9 min on 16 vCPUs (AMD EPYC).", "Our DFT code, r²SCAN single point with band energies (52 atoms, 54 k-points, bands at 4 k-points): 16 s on 16 vCPUs (AMD EPYC).", "Our DFT code, r²SCAN DFPT Γ-point phonons, permittivity and Born charges with their ground state (52 atoms, 24 k-points, further k-points of its own for the field's response): 70 s on 16 vCPUs (AMD EPYC).", "pydefect, finite-size charge corrections, 21 runs: 2 to 3 s each on 4 vCPUs, summing to 45 s.", "Its runs, timed or not, include those on the perfect crystal, and the semilocal search for the defect's structures."]}}